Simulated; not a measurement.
{"reaction": "[Nb(NH2)5]2 → 2 Nb(NH2)5", "what": "Splitting the dimer of pentaamidoniobium, in the gas", "ligands": {"NH2": "amido"}, "about": "Each species is calculated as one uncharged molecule in vacuum, in its lowest form found, whatever its form in a real solid, liquid or vapour. Molecules are chosen to fill series, and some have never been made.", "series": ["Splitting the dimer of M(NH2)5, in the gas", "Splitting the dimer of NbZ5, in the gas"], "method": {"program": "The DFT code, in Gaussian basis sets, with all electrons and scalar relativity (X2C).", "structures": "Shapes, conformers and spins were searched with the learned potential OrbMol-v2. The lowest few of each spin were then relaxed in PBE0-D3(BJ), which also gave the harmonic vibrations. That used x2c-TZVPPall on C and H, and the energies' basis on other atoms.", "energies": "Single points on those structures, each with a search for lower electronic states, in x2c-TZVPPall (quadruple zeta from K on) with added diffuse functions, and with no counterpoise correction. Open shells are unrestricted, and so is a singlet where that lowers it. Each species has the spin that is lowest in ωB97M-V, which is the main method. ωB97M(2) is a double hybrid.", "CCSD(T)": "On restricted Hartree–Fock orbitals, in x2c-TZVPPall, plus MP2's change on going to x2c-QZVPPall with added diffuse functions. Hf to Hg instead have cc-pwCVTZ-PP and cc-pwCVQZ-PP, with core potentials. The valence is correlated, with any shells just under it, and the rest is frozen. It isn't extrapolated to a complete basis.", "thermal_terms": "An ideal gas at 1 bar, of rigid rotors with PBE0-D3(BJ)'s unscaled harmonic vibrations. The entropy of modes under about 100 cm⁻¹ is damped by Grimme's formula. Only one conformer counts, so entropies and free energies of floppy molecules are rough. All the methods share these terms, and the spin–orbit shift.", "charges_and_bond_orders": "Intrinsic charges and spin populations come from the DFT code's own form of intrinsic atomic orbitals, and bond orders are Wiberg–Mayer indices in similar orbitals.", "spin_orbit_coupling": "Its shift is that of self-consistent two-component PBE0, in a triple-zeta basis with spin–orbit core potentials on heavy atoms. A light degenerate radical has its first-order lowering instead, and a free F, Cl or Br atom has its hydride's shift plus that lowering (an atom's from the DFT code's built-in PBE atom)."}, "check_against_measurements": "This reaction counts as unchecked, as the check had too few cases like it. On 20 measured enthalpies of splitting dimers (halides of Li, Na, K, Al, Ga, In, Sn and Fe, and Al2Me6), ωB97M-V is off by a mean of 5 kJ/mol (3.1%), and passes the marks that were set beforehand.", "check_of_the_search": "Of 139 random reactions that were searched again, with 2.5 times the effort and other random starts, 0 of 263 species and 2 of 32 saddles came out over 4 kJ/mol lower. The largest fall in a barrier was 41 kJ/mol (13%). The reaction enthalpies moved by a mean of 0.1 kJ/mol (0.04%). That leaves out 1 whose repeat hadn't ended.", "products_less_reactants": {"enthalpy_at_298_K_kJ_per_mol": {"ωB97M-V": 121.2, "PBE0-D3(BJ)": 115.1, "r²SCAN-D4": 113.9, "ωB97M(2)": 132.1, "CCSD(T)": 137.7}, "agreement": "The 5 values agree on its sign. They span 24 kJ/mol, or 20% of ωB97M-V's.", "its_parts_kJ_per_mol": {"ωB97M-V electronic energy": 134.1, "spin–orbit shift": -0.1, "PBE0-D3(BJ) zero-point energy": -18.0, "heating to 298 K": 5.2}, "PBE0-D3(BJ)_entropy_at_298_K_J_per_mol_K": 234, "ωB97M-V_Gibbs_energy_at_1_bar_kJ_per_mol": {"298 K": 51, "500 K": 3, "700 K": -45}, "D3(BJ)_dispersion's_part_of_PBE0's_value_kJ_per_mol": 36.2}, "ceilings_on_the_rate": {"method": "A rough ceiling, as no path was searched: the equilibrium constant, times the rate at which the two products would rejoin if every collision of hard spheres 5 Å across did so, and at most kT/h. A barrier to rejoining, a change of spin or the need to line up makes the real rate lower, perhaps by powers of ten. It's the forward rate alone, in the high-pressure limit, so a small molecule at a reactor's pressure can be far slower, and a surface far faster. The rates aren't checked against measurements, and an error of 10 kJ/mol changes one 8-fold at 300 °C. The methods share their entropies, whose error can be tenfold too, and isn't in the spread.", "200 °C": {"log10_of_the_rate_per_s": {"ωB97M-V": 8.3, "PBE0-D3(BJ)": 8.9, "r²SCAN-D4": 9.1, "ωB97M(2)": 7.1, "CCSD(T)": 6.4}, "spread_across_methods_in_powers_of_ten": 2.6, "in_ωB97M-V": {"set_by": "the products' parting", "ΔH_kJ_per_mol": 121, "log10_of_the_prefactor_of_exp(−ΔH/RT)_per_s": 21.6}}, "300 °C": {"log10_of_the_rate_per_s": {"ωB97M-V": 10.6, "PBE0-D3(BJ)": 11.1, "r²SCAN-D4": 11.3, "ωB97M(2)": 9.6, "CCSD(T)": 9.1}, "spread_across_methods_in_powers_of_ten": 2.2, "in_ωB97M-V": {"set_by": "the products' parting", "ΔH_kJ_per_mol": 120, "log10_of_the_prefactor_of_exp(−ΔH/RT)_per_s": 21.6}}, "400 °C": {"log10_of_the_rate_per_s": {"ωB97M-V": 12.2, "PBE0-D3(BJ)": 12.7, "r²SCAN-D4": 12.8, "ωB97M(2)": 11.4, "CCSD(T)": 10.9}, "spread_across_methods_in_powers_of_ten": 1.8, "in_ωB97M-V": {"set_by": "the products' parting", "ΔH_kJ_per_mol": 119, "log10_of_the_prefactor_of_exp(−ΔH/RT)_per_s": 21.5}}}, "species": [{"species": "[Nb(NH2)5]2", "name": "pentaamidoniobium dimer", "formula": "H20N10Nb2", "spin": "singlet", "starts_relaxed": {"by the learned potential": 80, "by DFT, until clearly higher": 2}, "in_PBE0-D3(BJ)": {"bonds_to_the_centre": [{"ligand": "NH2", "count": 2, "distances_Å": {"Nb–N": 2.044}, "bond_order": 0.88, "relaxed_force_constant_N_per_m": 237, "ligand's_intrinsic_charge_e": -0.37}, {"ligand": "NH2", "count": 2, "binds": "bridging", "distances_Å": {"Nb–N": [2.221, 2.239]}, "sum_of_those_bonds'_orders": 0.97, "ligand's_intrinsic_charge_e": -0.32}, {"ligand": "NH2", "count": 4, "distances_Å": {"Nb–N": 2.017}, "bond_order": 1.0, "relaxed_force_constant_N_per_m": 274, "ligand's_intrinsic_charge_e": -0.32}, {"ligand": "NH2", "count": 2, "distances_Å": {"Nb–N": 1.988}, "bond_order": 1.08, "relaxed_force_constant_N_per_m": 316, "ligand's_intrinsic_charge_e": -0.27}], "angles_degrees": {"N–Nb–N": [76, 78, 80, 81, 82, 91, 92, 95, 112, 113, 114, 149, 154, 156]}, "distance_between_the_centres_Å": 3.508, "bond_order_between_the_centres": 0.0, "centre's_charge_e": {"intrinsic": 1.62, "Bader": 2.67}, "dipole_moment_D": 0.0, "highest_filled_level_eV": -6.1, "orbital_gap_eV": 4.92, "zero_point_energy_kJ_per_mol": 686.4, "entropy_at_298_K_J_per_mol_K": 594, "strongest_harmonic_infrared_bands_[cm⁻¹,km/mol]": [[656, 299], [696, 238], [714, 235], [798, 242], [1522, 228]], "atoms_Å": "Nb 0.000 0.000 0.000; N 0.638 -0.302 -1.919; H 1.455 0.154 -2.298; H -0.020 -0.459 -2.673; N -1.026 1.734 -0.934; H -0.447 2.099 -1.680; H -1.290 2.509 -0.340; N -0.436 1.128 1.614; H -0.476 2.133 1.704; H -0.415 0.709 2.533; N -0.111 -1.704 1.059; H 0.664 -2.026 1.618; H -0.869 -2.366 1.106; N 1.950 0.267 0.278; H 2.335 0.758 1.069; H 2.682 -0.140 -0.285; Nb -2.870 0.838 -1.836; N -2.431 -0.284 -3.453; H -2.385 -1.288 -3.545; H -2.452 0.137 -4.371; N -1.841 -0.897 -0.905; H -2.421 -1.265 -0.161; H -1.575 -1.670 -1.501; N -3.505 1.138 0.084; H -4.319 0.678 0.465; H -2.845 1.296 0.837; N -2.765 2.545 -2.890; H -3.543 2.867 -3.446; H -2.008 3.208 -2.938; N -4.820 0.564 -2.109; H -5.553 0.967 -1.545; H -5.203 0.073 -2.902"}}, {"species": "Nb(NH2)5", "name": "pentaamidoniobium", "formula": "H10N5Nb", "spin": "singlet", "starts_relaxed": {"by the learned potential": 40, "by DFT, until clearly higher": 1}, "in_PBE0-D3(BJ)": {"bonds_to_the_centre": [{"ligand": "NH2", "count": 2, "distances_Å": {"Nb–N": 2.02}, "bond_order": 0.97, "relaxed_force_constant_N_per_m": 265, "ligand's_intrinsic_charge_e": -0.33}, {"ligand": "NH2", "count": 2, "distances_Å": {"Nb–N": 2.0}, "bond_order": 0.99, "relaxed_force_constant_N_per_m": 297, "ligand's_intrinsic_charge_e": -0.33}, {"ligand": "NH2", "count": 1, "distances_Å": {"Nb–N": 1.971}, "bond_order": 1.06, "relaxed_force_constant_N_per_m": 332, "ligand's_intrinsic_charge_e": -0.29}], "angles_degrees": {"N–Nb–N": [83, 84, 88, 100, 115, 129, 159]}, "centre's_charge_e": {"intrinsic": 1.62, "Bader": 2.64}, "dipole_moment_D": 0.23, "highest_filled_level_eV": -6.51, "orbital_gap_eV": 5.56, "zero_point_energy_kJ_per_mol": 334.2, "entropy_at_298_K_J_per_mol_K": 414, "strongest_harmonic_infrared_bands_[cm⁻¹,km/mol]": [[458, 199], [593, 194], [667, 290], [720, 179], [1523, 136]], "atoms_Å": "Nb 0.000 0.000 0.000; N -0.565 -0.194 1.930; H 0.016 -0.223 2.755; H -1.522 -0.017 2.206; N 1.278 -1.468 0.462; H 1.233 -1.979 1.329; H 2.155 -1.615 -0.011; N -1.651 -0.570 -0.913; H -1.988 -1.521 -0.954; H -2.278 0.046 -1.409; N 1.177 0.407 -1.590; H 2.037 0.935 -1.618; H 1.093 -0.131 -2.443; N 0.163 1.965 0.335; H 0.570 2.603 -0.331; H 0.076 2.386 1.246"}}], "notes_on_the_results": {"remarks": ["The dimer is bridged by 2 NH2."]}, "run_times": ["search over shapes, conformers and spins, with the learned potential OrbMol-v2, 2 runs (16 to 32 atoms): 203 to 1,297 s each on 4 vCPUs (AMD EPYC).", "PBE0-D3(BJ) relaxations and vibrations, in the DFT code (32 atoms): 1,347 s on 16 vCPUs (AMD EPYC).", "single points in four functionals, with PBE0's charges and bond orders, in the DFT code (32 atoms): 287 s on 16 vCPUs (AMD EPYC).", "PBE0-D3(BJ) relaxations and vibrations, in the DFT code (16 atoms): 222 s on 8 vCPUs (AMD EPYC).", "single points in four functionals, with PBE0's charges and bond orders, in the DFT code (16 atoms): 108 s on 8 vCPUs (AMD EPYC).", "PBE0 single points without and with spin–orbit coupling, in the DFT code (32 atoms): 39 s on 16 vCPUs (AMD EPYC).", "CCSD(T) in a triple-zeta basis, and MP2 in a quadruple-zeta one, in the DFT code (32 atoms): 71 s on one H200.", "PBE0 single points without and with spin–orbit coupling, in the DFT code (16 atoms): 17 s on 4 vCPUs (AMD EPYC).", "CCSD(T) in a triple-zeta basis, and MP2 in a quadruple-zeta one, in the DFT code (16 atoms): 217 s on 16 vCPUs (AMD EPYC)."]}